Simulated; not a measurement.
{"formula": "Ca3GaAl3", "space_group": "C2/m", "property": "relaxed structure and formation energy", "method": {"name": "r²SCAN", "program": "dft", "known_error": "On alloys and other crystals with few anions or none in our tests, it missed measured formation enthalpies by 0.05 eV per atom and volumes by 1.5% on average. Its competing phases and elements may have used any of our builds. Put on one zero, their energies agreed within 0.13 meV per atom in nine of ten, but about one magnetic run in fifty ended in another state."}, "notes": ["A learned potential took the relaxation's first steps, and DFT finished it. No distortion of lower symmetry was looked for, except any that an order of spins or orbitals brings, so the crystal may be unstable against one.", "The hull is built from a list of measured and predicted phases of these elements, in the same method. Most of those were relaxed by a learned potential and then loosely by DFT, which in a few left the potential's cell as it was.", "The states at the Fermi level are averaged over about 0.1 eV.", "A label such as Ca1 counts that element's sites, in the structure's order.", "The formation energy is relative to fcc Ca, α-Ga and fcc Al.", "Our list of phases has no other structure of this formula, so none was compared."], "values": {"formation_energy_eV_per_atom": -0.343, "energy_above_hull_meV_per_atom": 56, "cohesive_energy_eV_per_atom": 3.18, "band_gap_eV": 0.0, "states_at_fermi_level_per_eV_per_atom": 0.52, "unenhanced_sommerfeld_coefficient_mJ_per_K2_per_mol_of_atoms": 1.22, "density_g_per_cm3": 2.53, "volume_Å3_per_atom": 25.39, "magnetic_order": "none", "dimensions_of_bonding": 3, "is_polar": false, "nearest_neighbours_Å": {"Al–Al": 2.62, "Ga–Al": 2.64, "Ca–Al": 3.15}, "neighbours": {"Ca1": "7 Al at 3.15 to 3.43 Å, 4 Ga (2 at 3.19, 1 at 3.28 and 1 at 3.47 Å) and 4 Ca (2 at 3.84 and 2 at 3.93 Å)", "Ca2": "7 Al (2 at 3.22, 1 at 3.24 and 4 at 3.27 Å) and 6 Ca at 3.83 to 3.96 Å", "Ca3": "6 Al at 3.20 to 3.32 Å, 2 Ga at 3.34 Å and 6 Ca (1 at 3.83, 1 at 3.84 and 4 at 3.93 Å)", "Ga": "4 Al (1 at 2.64, 2 at 2.65 and 1 at 2.80 Å) and 6 Ca at 3.19 to 3.47 Å", "Al1": "3 Ga (2 at 2.65 and 1 at 2.80 Å), 1 Al at 2.88 Å and 6 Ca at 3.15 to 3.43 Å", "Al2": "2 Al at 2.62 and 2.65 Å (114° apart) and 7 Ca at 3.22 to 3.27 Å", "Al3": "1 Ga at 2.64 Å, 1 Al at 2.65 Å (Ga–Al–Al 116°) and 7 Ca (2 at 3.20, 2 at 3.23 and 3 at 3.27 Å)"}, "shortest_distances_of_other_pairs_Å": {"Ga–Ga": 3.93}, "lowest_mixture_of_other_formulas": [{"formula": "CaAl2", "space_group": "Fd-3m", "share_of_atoms": 0.643, "formation_energy_eV_per_atom": -0.363, "structure_is_from": "the Materials Project"}, {"formula": "Ca8Ga7", "space_group": "P2_13", "share_of_atoms": 0.228, "formation_energy_eV_per_atom": -0.519, "structure_is_by_analogy": true}, {"formula": "Ca28Ga11", "space_group": "Imm2", "share_of_atoms": 0.129, "formation_energy_eV_per_atom": -0.362, "structure_is_from": "the Materials Project"}], "energy_above_that_mixture_meV_per_atom": 56}, "structure": {"cell": {"a": 11.086, "b": 4.5, "c": 15.151, "beta": 109.87}, "sites": [["Ca", "4i", 0.0338, 0, 0.3837], ["Ca", "4i", 0.1065, 0, 0.9213], ["Ca", "4i", 0.2485, 0, 0.2309], ["Ga", "4i", 0.2583, 0, 0.6082], ["Al", "4i", 0.362, 0, 0.4638], ["Al", "4i", 0.3993, 0, 0.9233], ["Al", "4i", 0.4552, 0, 0.7663]], "relaxed_in": "r²SCAN", "before_relaxation": {"source": "a calculated one from the Alexandria database", "space_group": "C2/m", "cell": {"a": 11.114, "b": 4.55, "c": 15.054, "beta": 109.99}, "sites": [["Ca", "4i", 0.0339, 0, 0.3831], ["Ca", "4i", 0.1062, 0, 0.9212], ["Ca", "4i", 0.2475, 0, 0.2293], ["Ga", "4i", 0.2567, 0, 0.6067], ["Al", "4i", 0.3649, 0, 0.4624], ["Al", "4i", 0.3979, 0, 0.9232], ["Al", "4i", 0.457, 0, 0.7663]]}}, "notes_on_the_results": {"notes": ["No lower state came from starting with parallel or opposed spins."]}, "run_times": {"relaxation_and_ground_state": ["The learned potential PET-MAD, first guess at the structure, which DFT may not use (14 atoms): 7 s on 4 vCPUs (AMD EPYC).", "r²SCAN single point (14 atoms, 36 k-points, spin-polarised): 37 s on 4 vCPUs (Intel Xeon).", "r²SCAN single point, 10 runs: from 8 s (14 atoms, 120 k-points, light settings) to 29 s (28 atoms, 60 k-points, spin-polarised, light settings) on 16 vCPUs (Intel Xeon), summing to 3.0 min.", "r²SCAN relaxation, 2 runs (14 atoms, 6 steps): 11 s (120 k-points) and 40 s (288 k-points) on 16 vCPUs.", "r²SCAN single point with band energies (14 atoms, 144 k-points, bands at 215 k-points): 20 s on 16 vCPUs (Intel Xeon).", "Together these used 70 vCPU-minutes."]}}